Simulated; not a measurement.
{"formula": "Na2Pb3PuS6", "space_group": "C2/m", "property": "altermagnetism and spin splitting", "method": {"name": "r²SCAN+rVV10", "program": "dft", "known_error": "Its classing of a given order agreed with a second analysis for all 137 antiferromagnets in our tests, so it is as sure as the calculated order and structure."}, "notes": ["The values leave out spin–orbit coupling.", "The remaining notes are on the crystal's structure and ground state.", "A partly filled 5f shell has several states in r²SCAN, and a calculation can end in one that is up to 0.1 eV per atom above the lowest, with another gap and another ranking of the magnetic orders.", "The moments on plutonium are the spins alone, without the orbital moment, which opposes the spin and is usually as large or larger. The real moments on plutonium, and their order, may be quite different, or they may vanish. With five 5f electrons plutonium's real moment is about 1 μB at most, and with six it is zero, so a larger spin here doesn't mean a larger real moment.", "r²SCAN puts the filled 5f levels of plutonium too high and the empty ones too low, so the real gap may be much wider than r²SCAN's.", "With spin–orbit coupling a gap in r²SCAN+rVV10 is usually too narrow, so it needn't be nearer the real one than the gap without.", "r²SCAN+rVV10 can choose the wrong magnetic order, or give one to a crystal that really has none."], "structure": {"cell": {"a": 7.119, "b": 12.178, "c": 7.123, "beta": 108.63}, "sites": [["Na", "4g", 0, 0.167, 0], ["Pb", "2c", 0, 0, 0.5], ["Pb", "4h", 0, 0.333, 0.5], ["Pu", "2b", 0, 0.5, 0], ["S", "4i", 0.2682, 0, 0.2451], ["S", "8j", 0.234, 0.3449, 0.2278]], "relaxed_in": "r²SCAN+rVV10", "starting_structure": "a calculated one from the Alexandria database"}, "values": {"is_altermagnet": false, "largest_spin_moment_within_a_sphere_μB": 4.1}, "ground_state": {"method": "r²SCAN+rVV10", "program": "dft", "energy_above_hull_meV_per_atom": 10, "magnetic_order": "antiferromagnetic"}, "notes_on_the_results": {"notes": ["In the calculated order, spins are opposed in all of the Pu–Pu pairs at 7.05 Å and in half at 7.12 Å. The real crystal's pattern can be another.", "It isn't an altermagnet, since a translation takes one spin's atoms to the other's, which makes the two spins' bands the same at every k-point. None of the orders that were searched is one."]}}